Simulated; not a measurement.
{"formula": "Sr2InTaO6", "space_group": "P2_1/c", "property": "point defect", "of": {"defect": "In vacancy"}, "method": {"name": "r²SCAN supercell at one k-point, searched from several starting structures in PBEsol, corrected for its size, and set against HSE06's band edges", "program": "VASP 6.6.1, with our DFT code for the band edges and the permittivity, and pydefect 0.10.1 for the correction", "known_error": "This sort of defect wasn't checked systematically, but donors' levels deeper than 0.1 eV were 0.4 eV from measured ones on average, and anion vacancies' 0.6 eV, and localised holes were up to 0.8 eV too deep; formation energies were 0.5 eV off for Schottky and Frenkel pairs, nearly all in halides, and a like calculation of neutral oxygen vacancies was 0.8 eV off."}, "notes": ["Charges from +3 to −3 were calculated, in a supercell of 80 atoms whose images lie 11.5 Å apart. There, at one mean-value k-point, away from Γ, VASP relaxed 59 defect structures with PBEsol, and then, with r²SCAN, the best at each charge that the defect held. A relaxation stops, often at its first step in the second functional, once it is predicted to gain under 4 meV more in the first or 8 meV in the second, and that gain is counted. One that runs out of steps may have up to 50 meV left. The size correction (after Kumagai and Oba) uses a static permittivity of 20 to 23 by axis.", "At a charge of −1 or above, the vacancy's holes can bond the anions around it in many ways. So further starting structures brought those anions together, or moved one towards the empty site. The most promising new structures, if any, were also relaxed in r²SCAN, and count where it finds them clearly lower. A still lower one isn't ruled out.", "Its structure at a charge of −1 isn't described here, and may differ by bonds that are broken or made. Only the nearest neighbours are listed, so longer bonds may be left out. In such a compound of Ta, HSE06's gap may be too wide as well as too narrow, and the levels' depths err with it. The edges' error also passes into the formation energies of charged states, and of those with a shallow or localised carrier.", "The remaining notes are on the crystal's structure and ground state.", "In a wide-gap oxide of Ti, V, Nb, Ta, Mo or W, the gap in r²SCAN is typically 0 to 15% below the measured edge of absorption, by our tests."], "caution": "Some of these results are doubtful; see the notes after them.", "values": {"host_band_gap_eV": 5.84, "stable_charges": null, "transition_levels": [{"charges": "+3/+1", "above_valence_band_eV": null, "below_conduction_band_eV": null}, {"charges": "+1/0", "above_valence_band_eV": 1.37, "below_conduction_band_eV": 4.47}, {"charges": "0/-1", "above_valence_band_eV": null, "below_conduction_band_eV": null}, {"charges": "-1/-2", "above_valence_band_eV": null, "below_conduction_band_eV": null}, {"charges": "-2/-3", "above_valence_band_eV": 1.46, "below_conduction_band_eV": 4.38, "kind": "hole localised at the defect"}], "formation_energy_with_fermi_level_at_valence_band_top_eV": {"+3": null, "+2": null, "+1": 3.72, "0": 5.09, "-1": null, "-2": 7.85, "-3": 9.31}, "formation_energy_with_fermi_level_in_mid_gap_eV": 0.55, "growth_for_these_energies": {"favours_the_defect": "most", "chemical_potentials_from_elements_at_0_K_eV": {"In": -3.55}, "in_equilibrium_with": ["O₂ gas at 1000 K and 1 bar", "solid Sr₄Ta₂O₉ from Alexandria"]}, "opposite_growth": {"chemical_potentials_from_elements_at_0_K_eV": {"In": 0.0}, "in_equilibrium_with": ["elemental In"], "adds_to_formation_energy_eV": 3.55}, "unpaired_electrons": {"+3": 0, "+1": 0, "0": 1, "-1": 0, "-2": 1, "-3": 0}, "capture_of_a_carrier": {"charge_before": -2, "captures": "electron", "zero_phonon_line_eV": 4.38, "relaxation_energy_eV": 1.45, "mean_phonon_energy_meV": 49, "huang_rhys_factor": 29.4, "classical_barrier_to_nonradiative_capture_eV": 1.47, "emission_peak_if_radiative_eV": 2.93, "emission_width_at_300_K_eV": 0.73}}, "structure": {"cell": {"a": 5.735, "b": 5.766, "c": 9.933, "beta": 125.19}, "sites": [["Sr", "4e", 0.2555, 0.0292, 0.7496], ["In", "2a", 0, 0, 0], ["Ta", "2d", 0.5, 0, 0.5], ["O", "4e", 0.1913, 0.0158, 0.2606], ["O", "4e", 0.2623, 0.7064, 0.0352], ["O", "4e", 0.3327, 0.2264, 0.0375]], "relaxed_in": "r²SCAN", "starting_structure": "a measured one from the Crystallography Open Database"}, "ground_state": {"method": "r²SCAN", "program": "our DFT code", "energy_above_hull_meV_per_atom": 0, "magnetic_order": "none"}, "notes_on_the_results": {"notes": ["Aligned by the mean electrostatic potential, HSE06's valence-band top lies 0.76 eV below r²SCAN's, and its conduction-band bottom 0.31 eV above r²SCAN's, whose gap is 4.78 eV with the supercell's settings. These values leave out spin–orbit coupling, which narrows the ground state's gap by 0.03 eV. Unless it is said below, a deep level stays put while those edges move, so its depth changes by that edge's shift.", "A charge between +3 and +1 may be stable too. At the level (−2/−3) the hole is localised on a single O (one with 4 Sr and 1 Ta neighbours). Its energy is taken from the orbital that it empties, in the distorted cell with that orbital filled, since r²SCAN would spread it out, and moves with the valence-band top from r²SCAN to HSE06.", "At a charge of −3, its 6 nearest O (at first 2.16 Å away) move about 0.1 Å outwards. At a charge of 0, with one unpaired electron and 86% of the atoms' spin on two O, one O atom nearby moves 1.5 Å, and then has 1 O at 1.36 Å. At a charge of +1, one O atom nearby moves 1.9 Å, and then has 2 O at 1.44 to 1.48 Å. At a charge of +3, one O atom nearby moves 2.0 Å, into the empty site, and then has 2 O at 1.44 to 1.47 Å, while one other O atom moves 1.5 Å, and 4 atoms have between them formed 3 O–O bonds of 1.41 to 1.47 Å. At a charge of −2 the defect has the localised hole. 67% of its orbital is on one O, with 21% on another O nearby. The first O's bond to Ta, of 1.89 Å, lengthens by 0.15 Å, and its 4 bonds to Sr, of 2.40 to 3.09 Å, change by between −0.04 and +0.36 Å. The O moves 0.26 Å relative to those neighbours.", "At a charge of −2 the defect can capture an electron from the conduction-band bottom, which frees 4.38 eV. The atoms then move, and give 1.45 eV to phonons, so the emission peaks at 2.93 eV. Of that relaxation, 0.34 eV is the correction for the cell's size, mostly for the ions' polarisation beyond it. The motion and its forces are only those within the cell. By the forces that set off that motion, the phonons' mean energy is 49 meV, and so the Huang–Rhys factor is 29. That makes the band 0.63 eV wide at half its height in the cold, and 0.73 eV at 300 K. The two states' parabolas cross 1.5 eV up, which is the classical barrier to capture without light. Any error in HSE06's gap passes into these energies. Stiff modes rule the phonons' mean energy, so the Huang–Rhys factor is a lower bound. The electron is taken from its band's edge, though by this method it first traps itself in this crystal, by 0.45 eV, which would lower the zero-phonon line by as much. In our tests in GaN, this method's emission peaks were 0.15 to 0.9 eV too low.", "Where this defect's charge is +3, +2 or +1, an atom has left its site, or a carrier lies some way off, so the defect has no clear centre. The size correction's point charge is then put at whichever of several places, among the defect's parts, makes the correction largest. One point charge describes so extended a defect only roughly, so those energies and their levels are less sure.", "The closed shell at a charge of −1 came out unstable beside a stable open one, from whose structure it wasn't started. So a lower form or spin of it may have been missed, and its energy and levels aren't settled. With the Fermi level at the valence-band top, Ta on In's site and a distant vacancy of Ta together may cost less, so there this vacancy may turn into such a pair. By this method a hole also traps itself in the perfect crystal, by 0.59 eV, so no more than the rest of its depth binds it to the defect.", "These numbers aren't settled, and are only for information. The charges that came out stable are +3, +1, 0, −2 and −3. With the Fermi level at the valence-band top, the formation energy came out at 7.12 eV at a charge of −1. Counted from the valence-band top, the runs put the level (0/−2) at 1.38 eV.", "O₂ is taken as no richer than at 1000 K and 1 bar, and all else is at 0 K. With the Fermi level less than 2.74 eV below the conduction-band bottom its energy is below zero, so it would form until it had pushed the Fermi level back.", "At one or more charges, the potentials at the distant atoms, on which the correction for the supercell's size is aligned, disagree among themselves. So that correction is unusually uncertain there, and the values that it's likeliest to spoil aren't given."]}, "run_times": {"this_property": ["Our DFT code, r²SCAN single point (20 atoms, 36 k-points): 16 s on 4 vCPUs (Intel Xeon).", "Our DFT code, HSE06 single point with band energies (20 atoms, 24 k-points, bands at 6 k-points): 62 s on 16 vCPUs (AMD EPYC).", "Our DFT code, r²SCAN single point with band energies (20 atoms, 64 k-points, bands at 4 k-points): 21 s on 4 vCPUs (Intel Xeon).", "Our DFT code, r²SCAN DFPT Γ-point phonons, permittivity and Born charges with their ground state (20 atoms, 36 k-points, further k-points of its own for the field's response): 56 s on 16 vCPUs (AMD EPYC).", "pydefect, finite-size charge corrections, 69 runs: 1 to 4 s each on 4 vCPUs, summing to 2.7 min.", "Its runs, timed or not, include those on the perfect crystal, and any on an element, but not those behind its hull of competing phases."]}}